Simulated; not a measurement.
{"formula": "TiIrPtZn", "space_group": "I-4m2", "property": "phonon-limited electrical resistivity", "method": {"name": "Harmonic phonons and their coupling to the electrons by linear response in PBEsol, with spin–orbit coupling, and then the Boltzmann equation, whose result our own script scales to the converged plasma energy", "program": "dft", "known_error": "In our tests on 16 heavy metals it gave 0.6 to 1.3 times the measured resistivities, and typically 0.85 times."}, "notes": ["The mesh of phonons stands for a supercell 12 Å wide. The electrons' smearing of 0.4 eV, with which the phonons were calculated, can hide a weak charge-density wave. For the sums over the Fermi surface, the phonons and their coupling were interpolated onto a much denser mesh.", "The resistivity that is given without an axis is the inverse of the conductivity's mean over directions, the mean free path is a mean too, and the plasma energy a root mean square.", "In our tests on 19 superconductors, which were without spin–orbit coupling, λ in PBEsol missed the value inferred from experiment by a factor of 1.4 on average.", "It's in PBEsol since we don't run r²SCAN's linear response with spin–orbit coupling."], "caution": "Some of these results are doubtful; see the notes after them.", "structure": {"cell": {"a": 4.038, "c": 7.059}, "sites": [["Ti", "2a", 0, 0, 0], ["Ir", "2c", 0, 0.5, 0.25], ["Pt", "2d", 0, 0.5, 0.75], ["Zn", "2b", 0, 0, 0.5]], "relaxed_in": "r²SCAN", "starting_structure": "a calculated one from the Alexandria database"}, "values": {"resistivity_300K_microohm_cm": 10, "resistivity_by_axis_300K_microohm_cm": {"a": 32, "c": 4.3}, "resistivity_rise_300K_percent_per_K": 0.36, "resistivity_77K_microohm_cm": 1.6, "resistivity_of_8nm_wire_along_best_of_three_axes_300K_microohm_cm": 6.1, "current_weighted_mean_free_path_300K_nm": 12, "drude_lifetime_300K_fs": 19, "electronic_thermal_conductivity_by_wiedemann_franz_300K_W_per_m_K": 72, "plasma_energy_eV": 5.0, "plasma_energy_by_axis_eV": {"a": 2.9, "c": 7.7}, "root_mean_square_fermi_speed_1e6_m_per_s": 0.65, "states_of_both_spins_at_fermi_level_per_eV_per_atom": 0.33, "electron_phonon_coupling_lambda": 0.22, "transport_electron_phonon_coupling": 0.23, "phonon_energy_below_which_half_of_the_transport_coupling_lies_meV": 16, "phonon_energy_below_which_half_of_the_resistivity_at_77K_lies_meV": 13}, "ground_state": {"method": "r²SCAN", "program": "dft", "energy_above_hull_meV_per_atom": 4, "magnetic_order": "none"}, "notes_on_the_results": {"notes": ["The values aren't for the structure given, but for the one to which it relaxes again in PBEsol without spin–orbit coupling, where its volume is 1.5% smaller.", "In μΩ cm, the resistivity is 1207 times the transport coupling, λ_tr, over the square of the plasma energy in eV, times 0.95 for how fully 300 K excites the phonons, and times 0.99 for the rest: the current favours the states that scatter least, and the bands change within kT of the Fermi level. The rise with temperature and the value at 77 K are by Ziman's formula, which at 77 K lay 10 to 80% above the full Boltzmann equation in our tests.", "The wire is a square one along c, the best of three directions at right angles, whose walls scatter every electron diffusely. Wires in other directions may differ: in our two tests on cubic metals, they gave up to 7% more in NiAl, and about twice as much in ReO₃.", "The mean free path isn't scaled to the converged plasma energy, and its convergence with the mesh for the Fermi surface wasn't checked. With an eighth of the points on the mesh for the Fermi surface, the resistivity comes out 1% lower, and the wire's differs by under 1%. The full mesh's density of states is within 3% of the converged one. The phonons' own mesh wasn't refined. The phonons were calculated directly at none of the wavevectors that would double the primitive cell, so an instability there could be missed."]}, "run_times": {"this_property": ["PBEsol single point (4 atoms, 144 k-points): 4 s on 4 vCPUs (Intel Xeon).", "PBEsol relaxation, 2 runs (4 atoms): 12 s (9×9×9 k-mesh, 5 steps) and 46 s (3,888 k-points, 4 steps) on 4 vCPUs (Intel Xeon).", "PBEsol+SOC DFPT electron–phonon coupling with its ground state, Boltzmann resistivity and Eliashberg equations (4 atoms, 9×9×9 k-mesh, 3×3×3 q-mesh, 20×20×20 fine k- and q-mesh): 52 min on 60 vCPUs (Intel Xeon).", "Together these used 52 vCPU-hours."]}}